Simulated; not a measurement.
{"material": "amorphous AlHoO₃ on monolayer MoSe₂", "family": "amorphous insulators on monolayer channels", "design": {"channel": "MoSe2", "host": "Al", "guest": "Ho", "share": 0.5, "nitrogen": 0}, "what": "one cell of amorphous AlHoO₃", "formula": "Al22Ho22O66", "method": "Quenched from the melt with the learned potential PET-MAD, which also gave the vibrations, and relaxed with its cell in r²SCAN (our DFT code). The gap with vibrations is from one snapshot, so its difference from the gap at rest is noisy. A gap is at Γ. It passes over one filled level for every 20 anions, and up to as many empty ones that are spread over fewer than ten atoms. The optical permittivity is from r²SCAN in VASP.", "check_against_measurements": {"summary": "This method failed its check, against 20 barriers for holes by photoemission on MoS₂ and WS₂ of one or more layers. A change of insulator was 1.31 eV off (root mean square), where 0.5 was allowed and predicting no change gives 1.28. The values were 1.0 eV off, and the worst, one each of TiO₂ and ZnO, 2.5 eV. Three changes of channel on silica were 0.95 eV off, against 0.57. Six conduction edges by internal photoemission were from 0.4 eV too low to 1.4 eV too high. These figures are from before hydrogen was tethered to the anions in the melt. The channel's gap, which the barrier for electrons subtracts, is unchecked, as are the density, the permittivity and the bonds.", "properties": {}}, "known_limit": "Where our DFT code holds a lanthanide's 4f shell in the core, it uses pslibrary's PAW files with an added f projector. That projector was set by agreement with VASP, so a repeat in VASP isn't wholly independent.", "caveats": ["The learned potential treated Ho as Y. DFT has Ho with its 4f shell in the core, so the edges leave out any 4f levels.", "By our own rule, a cell is partly crystallised if its cations' strongest Bragg peak is over half a perfect crystal's. Glassy ones have 0.15 to 0.4 of it, and some lie between.", "The hybrid's gaps of these glasses can miss those of real films by about 2 eV either way. Silica's is 9.9 eV against a measured 8.9 (Afanas'ev and Stesmans, 2000)."], "quench_ps": 15.0, "partly_crystallised": false, "density_g_cm3": 6.082, "optical_permittivity_zz": 3.232, "gap_ev": {"r2scan": 4.443, "hse06": 5.472, "dielectric_dependent_pbe0": 6.765, "dielectric_dependent_pbe0_with_vibrations": 6.185}, "cations": {"Al": {"anions_around": 4.273, "median_bond_angstrom": 1.778}, "Ho": {"anions_around": 6.455, "median_bond_angstrom": 2.288}}, "largest_force_left_ev_angstrom": 0.016, "structure_from_learned_potential": {"lattice_angstrom": [[11.4, 0.0, 0.0], [0.0, 11.4, 0.0], [0.0, 0.0, 11.4]], "sites_fractional": [["O", 0.2706, 0.2209, 0.0613], ["Ho", 0.1988, 0.7236, 0.6656], ["O", 0.0379, 0.993, 0.3378], ["O", 0.9995, 0.653, 0.4322], ["O", 0.0028, 0.6143, 0.9838], ["Ho", 0.4339, 0.8919, 0.8137], ["Ho", 0.1951, 0.37, 0.1779], ["Ho", 0.0552, 0.0255, 0.5353], ["Al", 0.3824, 0.0361, 0.5123], ["O", 0.59, 0.8764, 0.2587], ["Al", 0.3022, 0.8654, 0.1127], ["O", 0.7301, 0.0604, 0.6494], ["O", 0.7917, 0.4685, 0.0561], ["O", 0.3684, 0.2044, 0.5663], ["O", 0.4307, 0.7692, 0.0828], ["O", 0.2044, 0.5635, 0.8315], ["Al", 0.1709, 0.2477, 0.9449], ["O", 0.2329, 0.0343, 0.4658], ["Ho", 0.3992, 0.5191, 0.5079], ["O", 0.1018, 0.8263, 0.5334], ["Al", 0.4631, 0.7726, 0.4626], ["Al", 0.9264, 0.1071, 0.8594], ["Al", 0.8711, 0.5169, 0.516], ["O", 0.6118, 0.7791, 0.5007], ["O", 0.5614, 0.5785, 0.0202], ["O", 0.5688, 0.0148, 0.897], ["O", 0.8223, 0.4639, 0.3786], ["Al", 0.284, 0.4397, 0.7866], ["O", 0.6965, 0.0536, 0.4055], ["O", 0.3801, 0.7022, 0.5772], ["Ho", 0.9759, 0.0377, 0.1308], ["Al", 0.0746, 0.5059, 0.9038], ["O", 0.212, 0.76, 0.0113], ["O", 0.4477, 0.1175, 0.3779], ["O", 0.2862, 0.4192, 0.6333], ["Ho", 0.4371, 0.1171, 0.0305], ["O", 0.7333, 0.5949, 0.8302], ["Al", 0.6612, 0.3855, 0.6326], ["O", 0.8994, 0.1854, 0.5053], ["O", 0.0137, 0.4368, 0.5097], ["Al", 0.0838, 0.5261, 0.403], ["O", 0.2319, 0.5641, 0.3931], ["O", 0.5217, 0.7205, 0.8202], ["O", 0.4503, 0.0029, 0.6534], ["Ho", 0.2103, 0.0838, 0.2763], ["Al", 0.0643, 0.7397, 0.0541], ["Al", 0.7495, 0.1413, 0.5193], ["Al", 0.6301, 0.6723, 0.9192], ["O", 0.0721, 0.1273, 0.9254], ["O", 0.5818, 0.3332, 0.0169], ["O", 0.5837, 0.0866, 0.1697], ["Ho", 0.6555, 0.6817, 0.6552], ["O", 0.8802, 0.8879, 0.5379], ["Al", 0.3811, 0.2499, 0.4137], ["Ho", 0.3592, 0.6205, 0.987], ["O", 0.6257, 0.3446, 0.776], ["O", 0.7114, 0.7703, 0.0043], ["O", 0.76, 0.2486, 0.2804], ["Ho", 0.5807, 0.6966, 0.1943], ["O", 0.0094, 0.7196, 0.1941], ["O", 0.1505, 0.9525, 0.1245], ["O", 0.3041, 0.5374, 0.1542], ["O", 0.4108, 0.4614, 0.8658], ["Ho", 0.6951, 0.9571, 0.0395], ["Al", 0.639, 0.4566, 0.0834], ["O", 0.2233, 0.2951, 0.8034], ["O", 0.2533, 0.267, 0.3307], ["O", 0.8046, 0.995, 0.2063], ["O", 0.9767, 0.4512, 0.8026], ["O", 0.2601, 0.7763, 0.2486], ["Ho", 0.9395, 0.2931, 0.3412], ["O", 0.6221, 0.5003, 0.2266], ["Al", 0.9569, 0.7472, 0.5637], ["Ho", 0.6456, 0.3827, 0.3655], ["O", 0.65, 0.2596, 0.5442], ["O", 0.3343, 0.965, 0.9651], ["Ho", 0.8029, 0.4109, 0.8706], ["O", 0.1196, 0.1976, 0.615], ["O", 0.8095, 0.4223, 0.6281], ["O", 0.9532, 0.0056, 0.7423], ["Ho", 0.8761, 0.5765, 0.207], ["Ho", 0.1517, 0.9398, 0.9108], ["O", 0.3669, 0.9934, 0.1897], ["O", 0.4255, 0.9122, 0.4221], ["Al", 0.3113, 0.6347, 0.2748], ["O", 0.8705, 0.2381, 0.8065], ["Ho", 0.5664, 0.1319, 0.7317], ["O", 0.4571, 0.3785, 0.3959], ["O", 0.4476, 0.6577, 0.3505], ["O", 0.0082, 0.7154, 0.7094], ["O", 0.8458, 0.0553, 0.9782], ["O", 0.5862, 0.5043, 0.5718], ["Al", 0.2523, 0.2608, 0.6485], ["Al", 0.5106, 0.3471, 0.8835], ["Ho", 0.8858, 0.7299, 0.8567], ["Al", 0.825, 0.9434, 0.6754], ["O", 0.0472, 0.2036, 0.2078], ["Al", 0.7094, 0.1052, 0.2602], ["O", 0.1213, 0.3881, 0.9934], ["Ho", 0.0976, 0.8113, 0.3351], ["O", 0.7607, 0.8265, 0.7471], ["O", 0.4447, 0.213, 0.8561], ["O", 0.7609, 0.7079, 0.2671], ["Ho", 0.9735, 0.3109, 0.6604], ["Al", 0.4863, 0.9891, 0.2891], ["O", 0.9899, 0.8498, 0.9721], ["O", 0.8263, 0.6537, 0.5683], ["Ho", 0.743, 0.8592, 0.3791], ["O", 0.0409, 0.4559, 0.2707], ["O", 0.2479, 0.8638, 0.7659]]}, "structure_after_r2scan": {"lattice_angstrom": [[11.421, -0.077, 0.123], [-0.077, 11.387, 0.048], [0.123, 0.048, 11.082]], "sites_fractional": [["O", 0.2664, 0.2181, 0.0677], ["Ho", 0.1973, 0.7226, 0.6653], ["O", 0.0346, 0.9912, 0.3355], ["O", 0.0079, 0.6482, 0.4429], ["O", 0.9966, 0.613, 0.9871], ["Ho", 0.4355, 0.89, 0.8187], ["Ho", 0.2038, 0.3764, 0.1791], ["Ho", 0.0533, 0.0249, 0.5328], ["Al", 0.3801, 0.0345, 0.5109], ["O", 0.5922, 0.8786, 0.2509], ["Al", 0.3049, 0.8675, 0.1085], ["O", 0.7295, 0.0612, 0.6558], ["O", 0.7837, 0.4612, 0.0532], ["O", 0.368, 0.1993, 0.5688], ["O", 0.4353, 0.7764, 0.069], ["O", 0.2046, 0.5649, 0.8291], ["Al", 0.1648, 0.2453, 0.9522], ["O", 0.232, 0.0322, 0.4595], ["Ho", 0.4021, 0.518, 0.5061], ["O", 0.1014, 0.8296, 0.5346], ["Al", 0.4644, 0.7723, 0.4616], ["Al", 0.9248, 0.1055, 0.8603], ["Al", 0.8789, 0.5204, 0.516], ["O", 0.6125, 0.7802, 0.498], ["O", 0.5576, 0.5744, 0.02], ["O", 0.5653, 0.0179, 0.899], ["O", 0.8269, 0.4695, 0.3758], ["Al", 0.2808, 0.4377, 0.7863], ["O", 0.6925, 0.0547, 0.4094], ["O", 0.3776, 0.6989, 0.5764], ["Ho", 0.9747, 0.0309, 0.1305], ["Al", 0.0737, 0.507, 0.9052], ["O", 0.2124, 0.759, 0.0067], ["O", 0.4506, 0.1185, 0.3768], ["O", 0.2861, 0.4152, 0.6292], ["Ho", 0.4382, 0.1224, 0.0308], ["O", 0.7362, 0.5971, 0.8296], ["Al", 0.6635, 0.3877, 0.6383], ["O", 0.899, 0.1874, 0.5043], ["O", 0.0148, 0.4299, 0.5044], ["Al", 0.0881, 0.5243, 0.399], ["O", 0.2375, 0.5566, 0.3892], ["O", 0.5204, 0.7164, 0.818], ["O", 0.4493, 0.9999, 0.6541], ["Ho", 0.2077, 0.0884, 0.2681], ["Al", 0.0655, 0.7375, 0.0564], ["Al", 0.7495, 0.1431, 0.522], ["Al", 0.6287, 0.6704, 0.9177], ["O", 0.0682, 0.1223, 0.9317], ["O", 0.5554, 0.3294, 0.034], ["O", 0.585, 0.0894, 0.1688], ["Ho", 0.6574, 0.6815, 0.6533], ["O", 0.8795, 0.888, 0.5358], ["Al", 0.3826, 0.2491, 0.4124], ["Ho", 0.3624, 0.6253, 0.9764], ["O", 0.6295, 0.351, 0.7875], ["O", 0.706, 0.7679, 0.0086], ["O", 0.7593, 0.2538, 0.2837], ["Ho", 0.5864, 0.698, 0.1889], ["O", 0.0123, 0.7145, 0.2016], ["O", 0.1512, 0.9468, 0.1277], ["O", 0.3106, 0.54, 0.1468], ["O", 0.4082, 0.4624, 0.8622], ["Ho", 0.6876, 0.9559, 0.0442], ["Al", 0.6308, 0.4518, 0.0867], ["O", 0.2198, 0.2924, 0.8065], ["O", 0.2541, 0.2677, 0.3319], ["O", 0.8022, 0.9973, 0.2102], ["O", 0.9839, 0.4501, 0.7973], ["O", 0.2652, 0.7751, 0.247], ["Ho", 0.9399, 0.296, 0.3366], ["O", 0.6272, 0.5059, 0.2311], ["Al", 0.9577, 0.7495, 0.5673], ["Ho", 0.6493, 0.388, 0.3725], ["O", 0.6492, 0.2591, 0.5526], ["O", 0.3303, 0.971, 0.963], ["Ho", 0.8085, 0.415, 0.8649], ["O", 0.1187, 0.1923, 0.6159], ["O", 0.8123, 0.423, 0.6308], ["O", 0.9534, 0.0052, 0.7397], ["Ho", 0.8723, 0.5745, 0.2025], ["Ho", 0.1525, 0.9389, 0.9088], ["O", 0.3678, 0.9959, 0.1878], ["O", 0.4256, 0.9109, 0.4207], ["Al", 0.3164, 0.6348, 0.2712], ["O", 0.8725, 0.2385, 0.8106], ["Ho", 0.5608, 0.1326, 0.7276], ["O", 0.4606, 0.3777, 0.3939], ["O", 0.4514, 0.6583, 0.3464], ["O", 0.0067, 0.7195, 0.7172], ["O", 0.8414, 0.0473, 0.9788], ["O", 0.5898, 0.5028, 0.5685], ["Al", 0.2504, 0.2572, 0.6493], ["Al", 0.5055, 0.3491, 0.888], ["Ho", 0.8814, 0.7356, 0.8638], ["Al", 0.823, 0.9443, 0.6764], ["O", 0.0445, 0.199, 0.206], ["Al", 0.7087, 0.1104, 0.2613], ["O", 0.1206, 0.389, 0.9975], ["Ho", 0.103, 0.815, 0.3334], ["O", 0.7574, 0.8266, 0.7506], ["O", 0.4412, 0.2156, 0.8524], ["O", 0.764, 0.7119, 0.2621], ["Ho", 0.9753, 0.3073, 0.6579], ["Al", 0.4878, 0.9906, 0.2864], ["O", 0.9904, 0.8503, 0.9789], ["O", 0.8278, 0.6548, 0.5701], ["Ho", 0.7455, 0.8637, 0.3741], ["O", 0.0448, 0.4565, 0.2635], ["O", 0.2522, 0.86, 0.7649]]}, "run_times": ["r²SCAN and HSE06 on the channel in our DFT code, 2 runs (3 to 12 atoms): 10 to 58 s each on 16 vCPUs (AMD EPYC).", "melt, quench and vibrations of the glass with PET-MAD, 6 runs (110 atoms): 1,949 to 2,790 s each on 4 vCPUs (AMD EPYC).", "r²SCAN relaxation of the glass in our DFT code, 6 runs (110 atoms): 90 to 721 s each on 16 vCPUs (AMD EPYC, Intel Xeon).", "levels of the glass in our DFT code, once with HSE06 and twice with dielectric-dependent PBE0, 6 runs (110 atoms): 188 to 344 s each on 16 vCPUs (AMD EPYC).", "melt and quench of the film with PET-MAD, 16 runs (142 atoms): 1,710 to 2,737 s each on 4 vCPUs (AMD EPYC).", "relaxation of the sheet on the film with PET-MAD and D3, 16 runs (178 atoms): 414 to 959 s each on 4 vCPUs (AMD EPYC).", "r²SCAN+rVV10 relaxation of the stack in our DFT code, 16 runs (178 atoms): 90 to 227 s each on 16 vCPUs (AMD EPYC, Intel Xeon)."]}